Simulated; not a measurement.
{"formula": "Pt4AuSe8", "space_group": "F-43m", "property": "relaxed structure and formation energy", "method": {"name": "r²SCAN", "program": "dft", "known_error": "On compounds other than oxides and halides in our tests, it missed measured formation enthalpies by 0.06 eV per atom and volumes by 1.6% on average. Its competing phases and elements may have used any of our builds. Put on one zero, their energies agreed within 0.13 meV per atom in nine of ten, but about one magnetic run in fifty ended in another state."}, "notes": ["A learned potential took the relaxation's first steps, and DFT finished it. No distortion of lower symmetry was looked for, except any that an order of spins or orbitals brings, so the crystal may be unstable against one.", "The values with spin–orbit coupling rest on a further run, with no atom moved. All the others leave it out.", "The hull is built from a list of measured and predicted phases of these elements, in the same method. Most of those were relaxed by a learned potential and then loosely by DFT, which in a few left the potential's cell as it was.", "In our tests the cohesive energies of 22 transition metals missed by 0.4 eV per atom on average, and a compound carries its elements' errors in proportion.", "The states at the Fermi level are averaged over about 0.1 eV.", "A label such as Se1 counts that element's sites, in the structure's order.", "The formation energy is relative to fcc Pt, fcc Au and trigonal Se.", "Our list of phases has no other structure of this formula, so none was compared."], "structure": {"cell": {"a": 10.621}, "sites": [["Pt", "16e", 0.3775, 0.3775, 0.3775], ["Au", "4a", 0, 0, 0], ["Se", "16e", 0.1392, 0.1392, 0.1392], ["Se", "16e", 0.6136, 0.6136, 0.6136]], "relaxed_in": "r²SCAN", "before_relaxation": {"source": "a calculated one from the Alexandria database", "space_group": "F-43m", "cell": {"a": 10.749}, "sites": [["Pt", "16e", 0.3774, 0.3774, 0.3774], ["Au", "4a", 0, 0, 0], ["Se", "16e", 0.1401, 0.1401, 0.1401], ["Se", "16e", 0.6122, 0.6122, 0.6122]]}}, "values": {"formation_energy_eV_per_atom": -0.364, "energy_above_hull_meV_per_atom": 58, "cohesive_energy_eV_per_atom": 3.93, "band_gap_eV": 0.0, "states_at_fermi_level_per_eV_per_atom": 0.41, "unenhanced_sommerfeld_coefficient_mJ_per_K2_per_mol_of_atoms": 0.97, "density_g_per_cm3": 8.92, "volume_Å3_per_atom": 23.04, "magnetic_order": "none", "formation_energy_with_spin_orbit_eV_per_atom": -0.356, "band_gap_with_spin_orbit_eV": 0.0, "states_at_fermi_level_with_spin_orbit_per_eV_per_atom": 0.42, "dimensions_of_bonding": 3, "is_polar": false, "nearest_neighbours_Å": {"Pt–Se": 2.51, "Au–Se": 2.56}, "neighbours": {"Pt": "6 Se (3 at 2.51 and 3 at 2.54 Å) [PtSe₆ octahedron, angles 82 to 96°]", "Au": "4 Se at 2.56 Å [AuSe₄ tetrahedron]", "Se1": "3 Pt at 2.54 Å and 1 Au at 2.56 Å", "Se2": "3 Pt at 2.51 Å"}, "shortest_distances_of_other_pairs_Å": {"Pt–Pt": 3.68}, "lowest_mixture_of_other_formulas": [{"formula": "PtSe2", "space_group": "P-3m1", "share_of_atoms": 0.923, "formation_energy_eV_per_atom": -0.458, "structure_is_from": "the Materials Project"}, {"formula": "Au", "share_of_atoms": 0.077}], "energy_above_that_mixture_meV_per_atom": 58}, "notes_on_the_results": {"notes": ["Through its 6 Se, Pt shares edges with 6 Pt, and corners with 3 Au. Through its 4 Se, Au shares corners with 12 Pt.", "No lower state came from starting with parallel spins."]}, "run_times": {"relaxation_and_ground_state": ["The learned potential PET-MAD, first guess at the structure, which DFT may not use (13 atoms): 15 s on 4 vCPUs (Intel Xeon).", "r²SCAN single point, 5 runs (13 atoms): from 17 s (5×5×5 k-mesh, light settings) to 32 s (7×7×7 k-mesh) on 4 vCPUs (Intel Xeon), summing to 2.0 min.", "r²SCAN relaxation (13 atoms, 5×5×5 k-mesh, 6 steps): 33 s on 4 vCPUs (Intel Xeon).", "r²SCAN single point with band energies (13 atoms, 6×6×6 k-mesh, bands at 47 k-points): 21 s on 16 vCPUs (Intel Xeon).", "r²SCAN single point with density of states (13 atoms, 4×4×4 k-mesh, 8×8×8 k-mesh for the density of states): 21 s on 4 vCPUs (Intel Xeon).", "r²SCAN+SOC single point with density of states (13 atoms, 4×4×4 k-mesh, 8×8×8 k-mesh for the density of states): 35 s on 16 vCPUs (Intel Xeon).", "Together these used 27 vCPU-minutes."]}}